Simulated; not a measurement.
{"formula": "Na5I4Br", "space_group": "I4/mmm", "property": "electric field gradients and quadrupole couplings", "method": {"name": "r²SCAN+rVV10", "program": "dft", "known_error": "In our tests on 74 crystals, 83 quadrupole couplings of various elements lay typically 10% from the measured ones, and within 25% four times in five, though small ones can be far off."}, "notes": ["The gradients are for atoms at rest. Vzz is the tensor's principal value of largest size. A coupling is the size of eQVzz/h, for the isotope's tabulated quadrupole moment Q (Stone, IAEA, INDC(NDS)-0833, 2021). A site's number counts its element's sites in the structure's order.", "Spin–orbit coupling is left out, which can move the gradients at and beside I. In our tests it moved some heavy elements' by next to nothing, and Bi's in Bi₂Se₃ by over half.", "The remaining notes are on the crystal's structure and ground state.", "The gap of a halide in r²SCAN+rVV10 is typically 25 to 35% too narrow, by our tests.", "With spin–orbit coupling a gap in r²SCAN+rVV10 is usually too narrow, so it needn't be nearer the real one than the gap without."], "structure": {"cell": {"a": 4.467, "c": 31.474}, "sites": [["Na", "2a", 0, 0, 0], ["Na", "4e", 0, 0, 0.2001], ["Na", "4e", 0, 0, 0.4057], ["I", "4e", 0, 0, 0.0981], ["I", "4e", 0, 0, 0.3017], ["Br", "2b", 0, 0, 0.5]], "relaxed_in": "r²SCAN+rVV10", "starting_structure": "a calculated one from the Alexandria database"}, "values": {"sites": {"Na1": {"Vzz_1e21_V_per_m2": -0.49, "asymmetry": 0.0, "isotope": "23Na", "quadrupole_coupling_size_MHz": 1.23, "highest_NQR_line_MHz": 0.617}, "Na2": {"Vzz_1e21_V_per_m2": 0.131, "asymmetry": 0.0, "isotope": "23Na", "quadrupole_coupling_size_MHz": 0.329, "highest_NQR_line_MHz": 0.165}, "Na3": {"Vzz_1e21_V_per_m2": 0.015, "asymmetry": 0.0, "isotope": "23Na", "quadrupole_coupling_size_MHz": 0.038, "highest_NQR_line_MHz": 0.019}, "I1": {"Vzz_1e21_V_per_m2": 0.43, "asymmetry": 0.0, "isotope": "127I", "quadrupole_coupling_size_MHz": 7.2, "highest_NQR_line_MHz": 2.16}, "I2": {"Vzz_1e21_V_per_m2": 0.18, "asymmetry": 0.0, "isotope": "127I", "quadrupole_coupling_size_MHz": 3.0, "highest_NQR_line_MHz": 0.899}, "Br": {"Vzz_1e21_V_per_m2": -0.36, "asymmetry": 0.0, "Vzz_axis": "along c (towards a neighbouring Na)", "isotope": "79Br", "quadrupole_coupling_size_MHz": 2.65, "highest_NQR_line_MHz": 1.33}}}, "ground_state": {"method": "r²SCAN+rVV10", "program": "dft", "energy_above_hull_meV_per_atom": 11, "magnetic_order": "none"}, "notes_on_the_results": {"notes": ["By Löwdin's projections, Br's p orbital along the axis of Vzz holds 1.91 electrons, and the two across it 1.92 each on average. These counts move charge from anions to cations, so they compare only between sites with like neighbours, and to about 0.03 electron. In our tests an imbalance of under 0.2 electron followed the gradient poorly."]}, "run_times": {"this_property": ["r²SCAN+rVV10 single point with electric field gradients (10 atoms, 144 k-points): 33 s on 4 vCPUs (Intel Xeon).", "r²SCAN+rVV10 single point (10 atoms, 144 k-points): 50 s on 4 vCPUs (Intel Xeon).", "Together these used 5.5 vCPU-minutes."]}}